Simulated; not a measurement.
{"property": "binding of a point defect to a dislocation", "host": "ZnTe", "host_structure": "zinc-blende", "dislocation": "30° Shockley partial", "burgers_vector": "1/6⟨112⟩, 2.50 Å long", "line": "⟨110⟩", "glide_plane": "{111}", "core": "Zn core", "form": "glide set, unreconstructed", "defect": "In in place of Zn", "series": ["Substitutes for Zn, and its vacancy, at the 30° Shockley partial (Zn core) in ZnTe, by defect", "In in place of Zn at the dislocations of ZnTe, by dislocation"], "definition": "The defect's energy in the perfect crystal less that at its best place found at the core, each over the same cell without it, so that a positive value means attraction. The defect is defined by the atoms added and removed, and may take any shape. The main value has the Fermi level at the middle of each method's own gap, and on each side the charge that HSE06 makes stable there, among those found. The cores' own bands keep their filling.", "cell": "A periodic cell of 576 atoms, 17.3 Å long along the line, has two straight dislocations of opposite sign, joined by a ribbon of intrinsic stacking fault. Each lies 21 Å from the nearest other, and the cell was strained to cancel its mean stress, except along the line. The two cores are chemically unlike, and can carry opposite charges, which shifts each one's electrostatic potential. One dislocation takes the defect.", "method": "Plane-wave PAW DFT in our DFT code, at 0 K, with no vibrations or spin–orbit coupling. Every run has a cutoff of 330 eV (the middle of its fade, and below the program's default for many elements), with our DFT code's larger frozen core for Te, and Gaussian smearing of 0.01 eV. r²SCAN relaxed the structures, at its own lattice. The values in HSE06 and a dielectric-dependent r²SCAN hybrid (12.7% exact exchange, which is 1/ε∞ in r²SCAN) are single points on those. Each supercell's energy follows our DFT code's search for lower electronic states, magnetic ones included. The reference is a perfect supercell of 576 atoms with the same length along the line. Forces are under 0.02 eV/Å, at the k-point (¼, ¼, ¼). Charged cells have Kumagai and Oba's correction, with r²SCAN's static permittivity (a mean of 10.5), and the two cells are aligned by the potential at the atoms farthest from the cores. A charge counts only where our own test finds its carriers bound to the defect, and not spread through the cell or along a core. A carrier that only a hybrid's own relaxation would trap is missed.", "search": "At the core the learned potential PET-MAD made 56 relaxations, from unlike sites and from random leaps. At each charge of the main search another learned potential relaxed 34 starts. DFT relaxed 27 structures: the lowest of those and some sites picked for their strain or bonding, and at other charges its own lowest and some with a bond opened. The perfect crystal was searched likewise, with 9 in DFT.", "known_errors": "This kind of calculation missed its small check against measurements. In Si, r²SCAN binds neutral O 44% and neutral B 90% more strongly than measured, and neutral Au 53% more weakly, though measurements average over sites. A weaker check of sites, mostly against images of nitride alloys, passed with 9 of 10: in eight cases in GaN, AlN and diamond (four from one experiment) r²SCAN puts the solute on the observed side of the core, as its size alone would, and in GaN it picks the dislocation that gathers more Al, but not the one that gathers more Mg. Binding energies in other hosts, and the charge levels, are unchecked. In 15 repeats, a cell with 1.8 times the atoms changed r²SCAN's binding by 0.025 eV (3%) on average, and by up to 0.08 eV (20%) for a charged dopant in GaAs. In 5, a longer line changed it by 0.016 eV (1%) on average. In 29 random cases, two searches from different seeds, one twice as wide and neither with exchanges of atoms, gave main values within 0.05 eV in 25. For a vacancy and an interstitial in SiC they differed by 0.6 and 0.7 eV (19 and 66%). In 6 cases the energy at some charge differed by over 0.1 eV, so the other charges and the levels are less sure. On 67 bindings in 14 semiconductors, r²SCAN in VASP differed by 0.024 eV (2%) on average, and at most by 0.18 eV (43%), for Cu in InP. That leaves out five in which VASP ended in another spin state, and those in which it gave no value. In 58 tests of r²SCAN, PBEsol and RPBE on small cells, these settings gave forces within 0.5% of those at 600 eV with the default cores.", "doubts": ["A charged defect's binding here includes the electrostatic potential of a charged line, which depends on the distance to the other core, and in a real crystal on its screening."], "charge": {"at_the_core": -1, "in_the_perfect_crystal": 1}, "binding_energy_eV": {"r²SCAN": 0.83, "HSE06": 0.65, "dielectric-dependent r²SCAN hybrid": 0.8}, "agreement": "All find attraction. They span 0.18 eV, or 24% of their mean size.", "by_charge": {"+1": {"r²SCAN at the core": "4 Te at 2.77–2.81 Å, 0.0 μB", "r²SCAN in the perfect crystal": "4 Te at 2.80 Å, 0.0 μB", "binding_eV": {"r²SCAN": -0.21, "HSE06": -0.22}}, "0": {"r²SCAN at the core": "4 Te at 2.78–2.81 Å, 1.0 μB, and metastable, as freeing carriers to a band gains 0.17 eV", "r²SCAN in the perfect crystal": "4 Te at 2.92–2.93 Å, 1.0 μB"}, "−1": {"r²SCAN at the core": "1 Zn + 3 Te at 2.60–2.94 Å, 0.0 μB", "r²SCAN in the perfect crystal": "6 Te + 3 Zn at 2.96–3.63 Å, 0.0 μB", "binding_eV": {"r²SCAN": 2.32, "HSE06": 2.32}}, "−2": {"r²SCAN at the core": "1 Zn + 3 Te at 2.60–2.93 Å, 1.0 μB, but not stable while the clean core is neutral, so the core itself may hold these carriers", "r²SCAN in the perfect crystal": "not calculated"}, "−3": {"r²SCAN at the core": "1 Zn + 3 Te at 2.59–2.93 Å, 0.0 μB, but not stable while the clean core is neutral, so the core itself may hold these carriers", "r²SCAN in the perfect crystal": "leaves electrons in a band"}}, "charge_levels": {"about": "Transitions between the charges that count, in eV above the perfect crystal's valence edge, so with no shallow, hydrogen-like ones. HSE06 has only the charges that r²SCAN makes stable, or nearly so, in or near its gap, at the core or in the crystal. The core's are given only within the window in which the clean core stays neutral, as judged by the clean array's bands and by opening or forming a bond to trap two carriers, with like trials of one.", "r²SCAN": {"crystal's_gap": 1.8, "in_the_perfect_crystal": {"+1/−1": 1.64}, "window": [0.44, 1.04], "at_the_core": "none found", "binding_eV_with_the_Fermi_level_at_the_window's_ends": [-0.09, 1.11]}, "HSE06": {"crystal's_gap": 2.24, "in_the_perfect_crystal": {"+1/−1": 1.95}, "window": [0.5, 1.39], "at_the_core": {"+1/−1": 0.69}, "binding_eV_with_the_Fermi_level_at_the_window's_ends": [-0.22, 1.19]}}, "by_place": {"about": "r²SCAN's binding at each unlike place that it relaxed, with the charge +1 there and in the perfect crystal. It leaves out 1 where the defect didn't hold that charge or the other dislocation changed, which may be lower.", "columns": ["x from the core's middle (Å)", "y", "the clean site's volume (% over the crystal's)", "nearest atoms", "binding (eV)"], "rows": [[-10.7, -10.7, 0.0, "4 Te at 2.80 Å", 0.0, "between the dislocations"], [-5.0, 3.5, -1.3, "4 Te at 2.77–2.81 Å", -0.21], [1.9, -3.7, 4.2, "4 Te at 2.80–2.85 Å", -0.25], [2.5, 3.5, -2.4, "4 Te at 2.77–2.81 Å", -0.3], [-1.3, 3.6, -2.4, "4 Te at 2.76–2.82 Å", -0.37], [0.0, 0.2, 14.9, "3 Te at 2.72–2.73 Å", -0.77]]}, "structures_in_r²SCAN": {"about": "Of the main states. Atoms are given in Å from the guest, with z along the line, and at the core y normal to {111}. The crystal's nearest neighbours are 2.65 Å apart. A Löwdin charge depends on its basis, and suits only a comparison of the two places.", "clean_core": {"period_ang": 4.32, "in_8.65_ang_of_line": {"rings_of_3_4_5_or_7_atoms": {}, "atoms_without_their_four_usual_neighbours": {"Zn bonded to 3 Te": 2}}, "shortest_and_longest_bonds_ang": {"Zn–Te": [2.56, 2.72]}, "least_and_greatest_bond_angle_deg": [93, 125]}, "at_the_core": {"ang_from_the_core's_middle": 0.1, "side": "level with its middle", "clean_site's_Voronoi_volume_percent_over_the_crystal's": 14.9, "clean_site's_neighbours": {"Te": 3}, "electron's_potential_energy_at_the_clean_site_over_the_far_atoms'_eV": -0.73, "nearest_atoms": "1 Zn + 3 Te at 2.60–2.94 Å", "ang_off_its_site": 1.14, "host_atoms_that_moved_over_0.3_bonds": 0, "Lowdin_charge_e": -0.38, "moment_added_to_the_cell_muB": 0.0, "charge_correction_eV": 0.07, "atoms": ["In 0.00 0.00 0.00", "Zn -0.10 0.01 -2.60", "Te 2.44 -1.26 0.71", "Te -0.01 2.61 1.21", "Te -2.18 -1.11 1.62", "Zn -3.56 -0.30 -0.57", "Zn -1.26 3.46 -0.95", "Zn 3.51 -0.32 -1.53", "Te -2.40 -1.19 -2.79", "Te -0.07 2.57 -3.15", "Zn 2.48 3.38 0.93", "Te 2.07 -1.12 -3.66", "Zn 1.97 -3.87 0.27", "Te -3.67 2.38 -0.76", "Te 3.62 2.36 -1.24", "Zn 3.55 -0.20 2.88", "Te -0.60 -4.59 -0.16", "Zn -1.97 -3.76 1.93"]}, "in_the_perfect_crystal": {"nearest_atoms": "4 Te at 2.80 Å", "ang_off_its_site": 0.0, "host_atoms_that_moved_over_0.3_bonds": 0, "Lowdin_charge_e": 0.15, "moment_added_to_the_cell_muB": 0.0, "charge_correction_eV": 0.06, "atoms": ["In 0.00 0.00 0.00", "Te -2.64 -0.93 0.00", "Te 1.32 -0.93 2.28", "Te 0.00 2.80 0.00", "Te 1.32 -0.93 -2.28", "Zn -0.03 0.02 4.39", "Zn -0.03 0.02 -4.39", "Zn -1.29 3.57 -2.22", "Zn -3.80 0.02 2.22", "Zn -1.29 3.57 2.22", "Zn -3.80 0.02 -2.23", "Zn 3.83 0.02 -2.17", "Zn 3.83 0.02 2.17", "Zn -2.51 -3.62 0.00", "Zn 1.26 -3.62 2.17", "Zn 1.26 -3.62 -2.17", "Zn 2.58 3.57 0.00"]}}, "run_times": ["r²SCAN relaxation of the host alone in the dipole's cell, with a search for lower electronic states, in our DFT code (576 atoms): 57 s on one H100.", "a search of a defect's sites and shapes, with the learned potential PET-MAD, 2 runs (576 atoms): 149 to 167 s each on 16 vCPUs (Intel Xeon).", "r²SCAN relaxation of the defect in the dipole's cell, with a search for lower electronic states, in our DFT code, 27 runs (576 atoms): 54 to 349 s each on one H100.", "relaxations with a learned potential, and not DFT, 9 runs (576 atoms): 4 to 14 s each on one shared H100.", "r²SCAN relaxation of the host after the guest has left, in the dipole's cell, with a search for lower electronic states, in our DFT code, 6 runs (576 atoms): 66 to 93 s each on one H100.", "HSE06 single point of the defect in the dipole's cell, with a search for lower electronic states, in our DFT code, 3 runs (576 atoms): 137 to 142 s each on one H100.", "HSE06 single point of the host alone in the dipole's cell, with a search for lower electronic states, in our DFT code (576 atoms): 124 s on one H100.", "r²SCAN relaxation of carriers that the clean core traps, in the dipole's cell, with a search for lower electronic states, in our DFT code, 6 runs (576 atoms): 71 to 359 s each on one H100.", "HSE06 single point of carriers that the clean core traps, in the dipole's cell, with a search for lower electronic states, in our DFT code, 3 runs (576 atoms): 129 to 148 s each on one H100.", "dielectric-dependent r²SCAN hybrid single point of the defect in the dipole's cell, with a search for lower electronic states, in our DFT code (576 atoms): 195 s on one H100.", "dielectric-dependent r²SCAN hybrid single point of the host alone in the dipole's cell, with a search for lower electronic states, in our DFT code (576 atoms): 190 s on one H100.", "r²SCAN relaxation of the host alone in the perfect supercell, with a search for lower electronic states, in our DFT code (576 atoms): 49 s on one H100.", "r²SCAN relaxation of the defect in the perfect supercell, with a search for lower electronic states, in our DFT code, 9 runs (576 atoms): 55 to 159 s each on one H100.", "HSE06 single point of the defect in the perfect supercell, with a search for lower electronic states, in our DFT code, 3 runs (576 atoms): 135 to 144 s each on one H100.", "HSE06 single point of the host alone in the perfect supercell, with a search for lower electronic states, in our DFT code (576 atoms): 127 s on one H100.", "dielectric-dependent r²SCAN hybrid single point of the defect in the perfect supercell, with a search for lower electronic states, in our DFT code (576 atoms): 189 s on one H100.", "dielectric-dependent r²SCAN hybrid single point of the host alone in the perfect supercell, with a search for lower electronic states, in our DFT code (576 atoms): 191 s on one H100."]}